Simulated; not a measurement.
{"formula": "Fe3Ni", "space_group": "Immm", "property": "magnetic ground state among collinear orders", "method": {"name": "r²SCAN", "program": "dft", "known_error": "On metals of V to Ni other than oxides and halides in our tests, it told rightly whether a magnet has a net moment or is an antiferromagnet in 82 of 96, made strong magnets' net moments 14% too large on average, and gave moments to 13 of 22 that have no magnetic order. Its competing phases and elements may have used any of our builds. Put on one zero, their energies agreed within 0.13 meV per atom in nine of ten, but about one magnetic run in fifty ended in another state."}, "notes": ["The moments are spins alone, and a site's is that within a sphere whose radius is about 0.4 of its atom's shortest bond.", "A label such as Fe1 counts that element's sites, in the structure's order.", "Moments that are too large can reverse the polarisation's sign, as they do in iron.", "r²SCAN puts the magnetic metals Cr, Fe and Co too low in energy beside many of their compounds, so one that has been made can seem unstable, most of all where that element is among its competing phases.", "In our tests r²SCAN made most magnetic metals' net moments too large, a few by over half. A weak moment can be several times too large, and even a large one may not be real."], "caution": "Some of these results are doubtful; see the notes after them.", "values": {"magnetic_order": "ferromagnetic", "kind_of_order_is_decided_in_this_method": true, "net_moment_μB_per_formula_unit": 9.23, "magnetisation_T": 2.32, "site_moments_μB": {"Fe1": 2.97, "Fe2": 2.86, "Ni": 0.97}, "spin_polarisation_at_fermi_level_percent": -66, "list_of_orders": [{"order": "parallel spins", "energy_meV_per_magnetic_atom": 0}, {"order": "spins opposed in none of the Fe1–Fe2 pairs at 2.47 Å, half of the Fe2–Fe2 pairs at 2.47 Å and half of the Fe1–Fe2 pairs at 2.82 Å", "energy_meV_per_magnetic_atom": 162}, {"order": "spins opposed in half of the Fe1–Fe2 pairs at 2.47 Å, none of the Fe2–Fe2 pairs at 2.47 Å and half of the Fe1–Fe2 pairs at 2.82 Å", "energy_meV_per_magnetic_atom": 165}, {"order": "spins opposed in all of the Fe1–Fe2 pairs at 2.47 Å, none of the Fe2–Fe2 pairs at 2.47 Å and all of the Fe1–Fe2 pairs at 2.82 Å", "energy_meV_per_magnetic_atom": 268}]}, "structure": {"cell": {"a": 2.894, "b": 3.997, "c": 8.012}, "sites": [["Fe", "2a", 0, 0, 0], ["Fe", "4j", 0.5, 0, 0.2491], ["Ni", "2c", 0.5, 0.5, 0]], "relaxed_in": "r²SCAN", "starting_structure": "a calculated one from the Alexandria database"}, "ground_state": {"method": "r²SCAN", "program": "dft", "energy_above_hull_meV_per_atom": 30}, "notes_on_the_results": {"notes": ["By their coarse meshes of k-points, the list's energies can be several meV off.", "The polarisation is averaged over about 0.1 eV, and is negative since it favours the minority spin.", "This is the lowest state found from 14 collinear starts. The list's distances and energies, per Fe or Ni atom, are from rougher runs with fewer k-points, on the structure relaxed from parallel spins. With the two compared states relaxed and with the full k-points, the best other state lies 154 meV per Fe or Ni atom higher. The list leaves out further states, from +259 up."]}}